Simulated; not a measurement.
{"formula": "AgCuCdSiS4", "space_group": "I-4", "property": "lattice thermal conductivity", "of": {"temperature_K": 600}, "method": {"name": "the phonons' Boltzmann equation with three-phonon, four-phonon and isotope scattering, and wave-like tunnelling between branches, on forces from r²SCAN", "program": "The DFT code, phono3py 4.13 and FourPhonon 1.3, with our own scripts for the force constants", "known_error": "In our tests near 300 K, some in PBEsol, crystals that were too anharmonic for this method or had imaginary modes came out at 0.3 to 4 times the measured value."}, "notes": ["Ag and Cu are ordered here on sites with like surroundings, over which a real sample may mix them at random. The conductivity is the ordered model's. Scattering by disorder is left out, so the disordered alloy's may be several times lower, above all where it mixes unlike masses.", "Wavevectors q are in the reciprocal axes of the conventional cell.", "The remaining notes are on the crystal's structure and ground state.", "r²SCAN puts Cu's and Ag's filled d levels too high, so such a compound's gap is typically 0.6 to 1.1 eV too narrow, and can close."], "caution": "Some of these results are doubtful; see the notes after them.", "values": {"conductivity_W_per_m_K": null}, "structure": {"cell": {"a": 5.555, "c": 10.663}, "sites": [["Ag", "2a", 0, 0, 0], ["Cu", "2b", 0, 0, 0.5], ["Cd", "2c", 0, 0.5, 0.25], ["Si", "2d", 0, 0.5, 0.75], ["S", "8g", 0.1992, 0.2644, 0.6291]], "relaxed_in": "r²SCAN", "starting_structure": "a calculated one from the Open Quantum Materials Database"}, "ground_state": {"method": "r²SCAN", "program": "dft", "energy_above_hull_meV_per_atom": 11, "magnetic_order": "none"}, "notes_on_the_results": {"notes": ["The conductivity isn't settled, since at 600 K the calculated widths of its phonons are on average 9.4% of their frequencies, and we trust this perturbation theory only up to 8%. The fitted force constants give no imaginary phonon.", "The solution itself came to 0.83 W/(m K), as a mean over directions. That and the figures below may be far off, and count as no values. In our tests, crystals that were too anharmonic mostly came out at 0.4 to 0.9 times their measured conductivities, but CuI at 4 times. The force constants were fitted to the forces in 178 randomly displaced supercells, with Born charges found by perturbation theory with r²SCAN.", "By direction, the solution came to 0.90 W/(m K) in the plane of a and b, and 0.67 along c.", "The heat capacity is 1.95 MJ/(m³ K). In displacements as large as classical thermal motion's, the cubic forces are 29% of the harmonic ones. The strongest bonds set that figure, which says little of a loosely held atom. Over all the modes, most of which carry little heat, the phonons' widths are on average 9.4% of their frequencies. Four-phonon collisions make 34% of the scattering of those that carry the heat.", "Half of the heat is carried by phonons below 27 cm⁻¹, and nine tenths below 67, in a spectrum that reaches 525 and whose widest gap runs from 384 to 476. Half is carried by free paths of over 25 nm, in modes that hold 0.25% of the heat capacity. Half is carried by phonons that are faster than 1.9 km/s, and half by those that live longer than 11 ps. These medians follow whichever modes still carry the heat, so more scattering can raise them.", "By frequency, 22% of the heat is carried below 20 cm⁻¹, and from there, in steps of 10 cm⁻¹, the shares are 38, 18, 4, 4, 5, 3, 0 and 0%, with 5% above 100. By branch, counted from the lowest at each wavevector, the first 6 carry 31, 30, 21, 2, 4 and 6%, and the other 18 together 6%.", "These are the 8 modes with the largest shares of the heat on this mesh of 1,210 wavevectors, each with its number of equivalent wavevectors, its frequency, speed and lifetime, and their joint share: branch 3 at q = (1/11, 0, 0), ×4, 25 cm⁻¹, 4.5 km/s, 21 ps, 9.7%; branch 2 at q = (1/11, 0, 0), ×4, 14 cm⁻¹, 2.4 km/s, 45 ps, 5.8%; branch 3 at q = (0, 0, 1/5), ×2, 27 cm⁻¹, 4.1 km/s, 19 ps, 4.5%; branch 1 at q = (1/11, 0, 0), ×4, 12 cm⁻¹, 2.4 km/s, 34 ps, 4.4%; branch 2 at q = (1/11, 0, 1/5), ×8, 22 cm⁻¹, 2.4 km/s, 17 ps, 4.3%; branch 1 at q = (1/11, 0, 1/5), ×8, 15 cm⁻¹, 1.8 km/s, 32 ps, 4.2%; branch 3 at q = (1/11, 0, 1/5), ×8, 37 cm⁻¹, 3.7 km/s, 6.3 ps, 3.9%; branch 2 at q = (1/11, 1/11, 0), ×4, 22 cm⁻¹, 2.5 km/s, 25 ps, 3.3%. The modes nearest Γ also stand for the longer waves that the mesh misses, so their shares, and those of the lowest frequencies, depend on the mesh. The four-phonon rates are sampled at random, so the lifetime and share of a mode that is scattered mostly that way can be far off.", "It would be 43% higher without four-phonon scattering, the same with one isotope of each element, and the same by relaxation times, which treat every collision as resisting the flow. Tunnelling between modes gives 25% of it, or 0.21 W/(m K), which is left out of the shares of the heat above. Our own correction for the longest sound waves, which phono3py's mesh samples poorly, gives 15% of the conductivity. In grains of 100 nm, whose walls scatter every phonon, it is 0.66 W/(m K), or 80% as much. Of the heat in those grains, tunnelling aside, half is carried below 30 cm⁻¹ and nine tenths below 73, and the lowest three branches carry 76%. With the bulk crystal's tunnelling, the conductivity within such a grain is 0.72 W/(m K) along a, 0.72 along b and 0.54 along c. Tunnelling isn't calculated again for the mean values without four-phonon scattering, with one isotope of each element and in grains, but is held at 0.21 W/(m K).", "By the fitted force constants, the lowest optical mode at Γ is 46 cm⁻¹, moving the atoms mostly perpendicular to c, with 41% of its kinetic energy on Cd, 37% on Ag and 14% on S; and the lowest mode of the waves that double the cell, at q = (1/2, 1/2, 0), is 39 cm⁻¹, moving the atoms mostly perpendicular to c, with 67% of its kinetic energy on Ag, 16% on S and 15% on Cu. Under 40 cm⁻¹ the fit can be off by tens of cm⁻¹, and can hide a weak instability.", "At 600 K its phonons are strongly damped. Heat then also shifts their frequencies, which is left out, and can change the value by a third or more.", "A separate calculation of its harmonic spectrum, by frozen waves, found no imaginary mode at its own wavevectors."]}, "run_times": {"this_property": ["Drawing of randomly displaced supercells: 2 s on 4 vCPUs (AMD EPYC).", "r²SCAN single point, 76 runs: from 9 s (40 atoms, 9 k-points) to 22 s (40 atoms, 12 k-points) on 16 vCPUs (AMD EPYC), summing to 16 min.", "r²SCAN single point, 106 runs: from 14 s (24 atoms, 12 k-points) to 35 s (32 atoms, 12 k-points) on 4 vCPUs (AMD EPYC), summing to 41 min.", "r²SCAN DFPT permittivity and Born charges with their ground state (8 atoms, 128 k-points, further k-points of its own for the field's response): 30 s on 16 vCPUs (AMD EPYC).", "phono3py and FourPhonon, phonon Boltzmann transport with three-phonon scattering and randomly sampled four-phonon processes, after a fit of force constants to given forces (8 atoms, 1,210 three-phonon q-points): 2.2 min on 16 vCPUs (Intel Xeon).", "Together these used 7.8 vCPU-hours."]}}